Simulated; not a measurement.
{"formula": "Zr2Cu2Al", "space_group": "Cmmm", "property": "relaxed structure and formation energy", "method": {"name": "r²SCAN", "program": "dft", "known_error": "On alloys and other crystals with few anions or none in our tests, it missed measured formation enthalpies by 0.05 eV per atom and volumes by 1.5% on average. Its competing phases and elements may have used any of our builds. Put on one zero, their energies agreed within 0.13 meV per atom in nine of ten, but about one magnetic run in fifty ended in another state."}, "notes": ["A learned potential took the relaxation's first steps, and DFT finished it. No distortion of lower symmetry was looked for, except any that an order of spins or orbitals brings, so the crystal may be unstable against one.", "The hull is built from a list of measured and predicted phases of these elements, in the same method. Most of those were relaxed by a learned potential and then loosely by DFT, which in a few left the potential's cell as it was.", "In our tests the cohesive energies of 22 transition metals missed by 0.4 eV per atom on average, and a compound carries its elements' errors in proportion.", "The states at the Fermi level are averaged over about 0.1 eV.", "The formation energy is relative to ω-Zr (lower in r²SCAN than its usual form), fcc Cu and fcc Al.", "Our list of phases has no other structure of this formula, so none was compared.", "The relaxed crystal is itself among the listed phases, one from the Materials Project."], "structure": {"cell": {"a": 4.169, "b": 13.023, "c": 3.106}, "sites": [["Zr", "4i", 0, 0.123, 0], ["Cu", "4j", 0, 0.3028, 0.5], ["Al", "2c", 0.5, 0, 0.5]], "relaxed_in": "r²SCAN", "before_relaxation": {"source": "a calculated one from the Materials Project", "space_group": "Cmmm", "cell": {"a": 4.263, "b": 13.12, "c": 3.043}, "sites": [["Zr", "4i", 0, 0.1207, 0], ["Cu", "4j", 0, 0.303, 0.5], ["Al", "2c", 0.5, 0, 0.5]]}}, "values": {"formation_energy_eV_per_atom": -0.319, "energy_above_hull_meV_per_atom": 33, "cohesive_energy_eV_per_atom": 4.87, "band_gap_eV": 0.0, "states_at_fermi_level_per_eV_per_atom": 0.71, "unenhanced_sommerfeld_coefficient_mJ_per_K2_per_mol_of_atoms": 1.67, "density_g_per_cm3": 6.63, "volume_Å3_per_atom": 16.86, "magnetic_order": "none", "dimensions_of_bonding": 3, "is_polar": false, "nearest_neighbours_Å": {"Cu–Cu": 2.5, "Cu–Al": 2.57, "Zr–Cu": 2.77}, "neighbours": {"Zr": "6 Cu (4 at 2.77 and 2 at 2.81 Å), 4 Al at 3.05 Å and 3 Zr (2 at 3.11 and 1 at 3.20 Å)", "Cu": "4 Cu (2 at 2.50 and 2 at 3.11 Å), 1 Al at 2.57 Å and 6 Zr (4 at 2.77 and 2 at 2.81 Å)", "Al": "2 Cu at 2.57 Å (180° apart), 8 Zr at 3.05 Å and 2 Al at 3.11 Å [cuboctahedron]"}, "lowest_mixture_of_other_formulas": [{"formula": "Zr7Cu10", "space_group": "Cmce", "share_of_atoms": 0.439, "formation_energy_eV_per_atom": -0.183, "structure_is_from": "the Materials Project"}, {"formula": "ZrCuAl", "space_group": "P-62m", "share_of_atoms": 0.426, "formation_energy_eV_per_atom": -0.475, "structure_is_from": "Alexandria"}, {"formula": "Zr4Al3", "space_group": "P6/mmm", "share_of_atoms": 0.136, "formation_energy_eV_per_atom": -0.512, "structure_is_from": "the Materials Project"}], "energy_above_that_mixture_meV_per_atom": 33}, "notes_on_the_results": {"notes": ["No lower state came from starting with parallel or opposed spins."]}, "run_times": {"relaxation_and_ground_state": ["The learned potential PET-MAD, first guess at the structure, which DFT may not use (5 atoms): 11 s on 4 vCPUs (AMD EPYC).", "r²SCAN single point, 11 runs: from 6 s (5 atoms, 384 k-points, spin-polarised, light settings) to 36 s (10 atoms, 192 k-points, spin-polarised, light settings) on 4 vCPUs, summing to 3.4 min.", "r²SCAN relaxation (5 atoms, 432 k-points, 6 steps): 16 s on 4 vCPUs (Intel Xeon Platinum 8488C).", "r²SCAN single point with band energies (5 atoms, 576 k-points, bands at 415 k-points): 22 s on 4 vCPUs (Intel Xeon 6975P-C).", "Together these used 17 vCPU-minutes."]}}